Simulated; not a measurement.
{"material": "amorphous SiO₂/largely crystalline HfO₂ with an oxide layer of 50% Sn and 50% Zr", "family": "dipole layers between amorphous silica and largely crystalline hafnia", "design": {"dopant": "Zr", "codopant": "Sn", "share": 50}, "added_cations_1e14_per_cm2": {"Sn": 3.63, "Zr": 3.63}, "method": "Learned potentials made this structure. NEP89 quenched the two films, and PET-MAD relaxed them, and then, with every mass set to 25 u, melted the middle of the stack at 5000 K, held it at 3200 K for 4.5 ps, cooled it to 1400 K in 9 ps and then to 100 K, and relaxed it. r²SCAN at 500 eV (PAW, Γ point, dipole correction) then relaxed it for up to 12 steps, towards 0.12 eV/Å. Atoms tagged 0 stayed where the potentials put them, and those tagged 2 moved as one body. The undoped stacks' and crystalline oxides' values were calculated beforehand in the DFT code, with the same PAW files. A threshold shift is the vacuum step of a blank, which is the same stack with a layer of HfO₂, less this stack's.", "check_against_measurements": "This method missed its check: for six elements, differences between mean shifts were 0.32 V off, where 0.25 was allowed and predicting no change gives 0.44. That supports a large change's direction, and not its size. The other quantities are unchecked. No measured shift was compared for Sn. No measured shift was compared for Zr.", "limits": "There is no silicon channel, gate metal or fixed charge, and the layer was put at the interface by hand. The potentials have no explicit long-range electrostatics. PET-MAD's energies favour large dipoles more than r²SCAN's do, so it probably exaggerates differences between layers. The slab's free faces can set its gap. The melt's height is fixed by an assumed volume for each oxide, which the added thickness mostly repeats.", "note": "This is one small glass. Its step scatters from glass to glass by 0.6 to 1.2 V, depending on the layer, so only the mean of many is a prediction. A state's shares are as the DFT code divides it among the atoms, and another division would give other shares.", "zero_of_the_shifts": "The blank only adds HfO₂ to HfO₂, which should shift nothing, yet its vacuum step lies 0.26 ± 0.05 V from that of the stack with no layer, for an unknown cause. So the zero of these shifts is unsure by about that much, and those from the blank were mostly more negative than the measured ones. This layer's mean shift is negative from the blank and positive from the stack with no layer, so the calculation doesn't show which way it moves a threshold.", "threshold_shift_of_all_cells_V": {"mean": -0.092, "standard_error": 0.066, "cells": 121, "mean_from_the_stack_with_no_layer": 0.193}, "r2SCAN": {"vacuum_step_hafnia_less_silica_eV": -1.588, "slab_gap_eV": 3.545, "highest_filled_state_shares": {"O": 0.96, "Si": 0.0, "Hf": 0.04, "Sn": 0.0, "Zr": 0.0}, "lowest_empty_state_shares": {"O": 0.52, "Si": 0.0, "Hf": 0.19, "Sn": 0.29, "Zr": 0.0}, "threshold_shift_V": -0.03, "largest_force_left_eV_per_angstrom": 0.1, "dopants": {"Sn": {"effective_coordination_number": 4.8, "oxygen_bond_angstrom": 2.011, "share_of_its_oxygens_on_Si": 0.28, "share_of_its_oxygens_on_Hf": 0.61}, "Zr": {"effective_coordination_number": 5.01, "oxygen_bond_angstrom": 2.068, "share_of_its_oxygens_on_Si": 0.39, "share_of_its_oxygens_on_Hf": 0.56}}, "Si_O_Si_bridges": 40, "oxygens_on_one_Si": 16, "O_O_bonds": 0}, "structure_from_the_learned_potentials": {"cell_angstrom": [10.5, 10.5, 30.0], "elements": "O O O O O O Si Si O Si Si O Si Si O O O Si O O O O O Si O Si O O O O O O Si O O Si Si Si O Si O O O O Si O O O Si O O Si Si Si O Si O O O Si O Si O O O Si O O O Si O O O Hf O Hf O O Hf O O O O O Hf Hf O O O O O O Hf O Hf O O O O Hf O O O O O O Hf Hf Hf Hf O O Hf O O O Hf Hf O O O Hf O O O Hf Hf Hf O Hf O O O Hf Hf O O Hf O O O O O Hf Sn O O O O O O Sn Sn Zr O O O Zr O Zr O Zr O O Sn O O O", "tags": "010010110101110000001111100001100101110110010101000011100010001111111111211221122212122212112112111122211112121122222122212122222121121112112111111111111111111111111111", "positions_angstrom": [[6.141, 8.973, 7.788], [0.431, 3.017, 11.786], [9.391, 1.949, 9.547], [10.166, 5.298, 6.741], [1.012, 7.904, 10.478], [6.963, 2.756, 8.9], [8.36, 3.213, 9.672], [0.496, 7.009, 17.989], [1.742, 6.793, 5.969], [3.914, 0.096, 10.666], [8.683, 5.002, 7.348], [8.717, 0.304, 11.546], [9.478, 3.346, 12.446], [6.088, 4.916, 13.015], [5.403, 3.307, 6.942], [3.148, 7.397, 8.146], [1.824, 9.548, 8.471], [3.17, 6.574, 6.742], [3.683, 3.306, 8.92], [4.172, 9.455, 9.537], [5.818, 8.841, 14.263], [8.883, 2.156, 13.381], [9.411, 6.715, 11.201], [3.538, 2.405, 10.248], [4.635, 7.075, 10.984], [0.199, 6.823, 6.492], [8.494, 9.266, 7.064], [4.538, 7.1, 6.013], [6.724, 8.22, 5.492], [2.594, 1.039, 10.263], [0.004, 0.112, 13.401], [7.877, 6.436, 7.126], [0.592, 8.653, 9.058], [3.001, 3.459, 11.32], [10.077, 9.801, 9.541], [9.035, 0.412, 9.978], [0.477, 6.879, 11.648], [7.396, 8.767, 13.93], [7.638, 0.006, 9.302], [7.897, 6.86, 11.615], [8.345, 7.822, 14.835], [3.407, 5.007, 6.993], [8.854, 4.558, 8.921], [1.282, 5.495, 11.404], [5.357, 8.448, 6.431], [7.567, 5.746, 12.832], [4.016, 9.436, 6.773], [6.173, 3.444, 13.631], [8.147, 7.855, 6.282], [7.968, 3.675, 6.662], [6.979, 1.038, 6.954], [7.304, 10.127, 7.775], [0.85, 0.181, 14.764], [5.553, 5.936, 10.327], [7.996, 10.292, 14.072], [4.506, 4.257, 7.909], [0.11, 7.644, 7.894], [5.345, 5.358, 8.822], [7.425, 8.249, 12.352], [3.329, 9.028, 8.221], [9.567, 7.525, 5.514], [6.842, 2.643, 7.29], [8.365, 3.579, 11.262], [0.258, 7.185, 13.27], [3.996, 9.812, 12.063], [9.017, 0.588, 13.076], [4.864, 1.473, 10.622], [10.352, 0.187, 16.149], [7.051, 6.578, 10.295], [1.689, 4.051, 12.017], [2.121, 4.164, 13.561], [1.738, 9.365, 14.74], [10.317, 3.677, 24.506], [4.854, 6.098, 16.058], [10.388, 5.313, 20.864], [10.316, 10.368, 22.98], [5.066, 9.249, 22.693], [7.344, 2.536, 20.411], [5.099, 6.107, 20.159], [5.065, 6.527, 22.494], [5.066, 3.998, 22.684], [6.814, 3.678, 24.503], [8.842, 1.746, 18.242], [8.566, 9.253, 22.688], [5.443, 2.069, 20.448], [6.816, 5.116, 22.974], [10.318, 6.484, 24.446], [10.314, 1.234, 24.457], [9.981, 2.54, 20.453], [1.565, 9.248, 22.689], [5.167, 4.108, 16.539], [3.25, 5.267, 20.788], [1.565, 7.775, 24.078], [7.575, 2.081, 16.119], [1.545, 1.518, 17.162], [8.567, 4.003, 22.692], [8.439, 4.628, 18.546], [0.122, 3.152, 16.623], [4.366, 5.936, 18.278], [5.026, 9.497, 20.062], [5.073, 1.276, 22.496], [8.566, 6.53, 22.491], [3.313, 8.924, 24.508], [6.758, 10.446, 20.893], [1.367, 5.646, 18.486], [2.09, 2.648, 19.09], [3.255, 4.224, 18.283], [1.566, 2.528, 24.082], [8.691, 4.173, 20.382], [5.065, 7.777, 24.08], [2.888, 10.495, 16.967], [4.718, 3.634, 19.519], [10.318, 5.114, 22.974], [3.316, 6.481, 24.45], [1.57, 6.525, 22.492], [10.314, 8.925, 24.505], [3.316, 10.362, 22.98], [1.503, 4.13, 15.373], [6.815, 6.484, 24.449], [6.816, 8.926, 24.506], [8.567, 1.282, 22.497], [2.398, 9.138, 18.49], [1.568, 3.995, 22.688], [9.876, 4.499, 13.488], [3.317, 3.675, 24.505], [3.317, 5.114, 22.975], [8.565, 7.78, 24.076], [5.067, 2.53, 24.079], [3.318, 1.233, 24.449], [8.594, 0.844, 20.154], [1.562, 1.275, 22.499], [6.802, 5.168, 20.839], [6.283, 7.776, 19.716], [6.816, 10.368, 22.981], [8.466, 0.334, 16.899], [0.798, 7.928, 19.39], [2.838, 7.219, 13.2], [8.566, 2.53, 24.083], [3.392, 7.848, 20.164], [10.296, 0.029, 20.922], [6.82, 1.235, 24.457], [3.328, 0.068, 20.782], [6.416, 6.986, 16.866], [1.641, 6.445, 20.465], [8.723, 3.571, 16.951], [5.582, 4.762, 11.477], [4.978, 0.948, 15.348], [1.577, 1.596, 15.043], [1.179, 0.236, 18.775], [6.869, 9.583, 16.761], [8.49, 9.797, 18.677], [1.24, 1.424, 20.436], [5.803, 2.676, 15.381], [7.564, 7.955, 18.051], [2.746, 3.109, 16.7], [2.833, 5.567, 15.921], [9.414, 7.113, 17.755], [4.805, 9.673, 16.202], [3.885, 7.917, 15.642], [4.49, 8.005, 12.736], [8.058, 4.862, 15.617], [1.876, 7.396, 14.91], [4.445, 9.033, 18.184], [0.388, 5.927, 15.596], [9.188, 6.058, 14.49], [5.28, 0.782, 19.06], [1.483, 7.946, 17.07], [5.276, 5.958, 13.98]]}, "structure_after_r2SCAN": {"cell_angstrom": [10.5, 10.5, 30.0], "elements": "O O O O O O Si Si O Si Si O Si Si O O O Si O O O O O Si O Si O O O O O O Si O O Si Si Si O Si O O O O Si O O O Si O O Si Si Si O Si O O O Si O Si O O O Si O O O Si O O O Hf O Hf O O Hf O O O O O Hf Hf O O O O O O Hf O Hf O O O O Hf O O O O O O Hf Hf Hf Hf O O Hf O O O Hf Hf O O O Hf O O O Hf Hf Hf O Hf O O O Hf Hf O O Hf O O O O O Hf Sn O O O O O O Sn Sn Zr O O O Zr O Zr O Zr O O Sn O O O", "tags": "010010110101110000001111100001100101110110010101000011100010001111111111211221122212122212112112111122211112121122222122212122222121121112112111111111111111111111111111", "positions_angstrom": [[6.141, 8.973, 7.788], [0.442, 3.01, 11.826], [9.391, 1.949, 9.547], [10.166, 5.298, 6.741], [1.038, 7.918, 10.47], [6.963, 2.756, 8.9], [8.363, 3.215, 9.676], [0.338, 7.056, 17.727], [1.742, 6.793, 5.969], [3.884, 0.091, 10.666], [8.683, 5.002, 7.348], [8.612, 0.365, 11.515], [9.491, 3.365, 12.465], [6.079, 4.971, 12.95], [5.403, 3.307, 6.942], [3.148, 7.397, 8.146], [1.824, 9.548, 8.471], [3.17, 6.574, 6.742], [3.683, 3.306, 8.92], [4.172, 9.455, 9.537], [5.78, 8.891, 14.154], [8.865, 2.189, 13.394], [9.399, 6.749, 11.092], [3.536, 2.394, 10.237], [4.61, 7.097, 10.976], [0.199, 6.823, 6.492], [8.494, 9.266, 7.064], [4.538, 7.1, 6.013], [6.724, 8.22, 5.492], [2.578, 1.043, 10.241], [-0.068, 0.109, 13.271], [7.877, 6.436, 7.126], [0.592, 8.653, 9.058], [3.0, 3.454, 11.306], [10.077, 9.801, 9.541], [9.03, 0.415, 9.968], [0.454, 6.878, 11.59], [7.359, 8.82, 13.861], [7.638, 0.006, 9.302], [7.899, 6.925, 11.545], [8.284, 7.881, 14.789], [3.407, 5.007, 6.993], [8.854, 4.558, 8.921], [1.204, 5.47, 11.314], [5.357, 8.448, 6.431], [7.569, 5.805, 12.777], [4.016, 9.436, 6.773], [6.152, 3.503, 13.568], [8.147, 7.855, 6.282], [7.968, 3.675, 6.662], [6.979, 1.038, 6.954], [7.304, 10.127, 7.775], [0.781, 0.234, 14.628], [5.541, 5.984, 10.298], [7.944, 10.352, 14.06], [4.506, 4.257, 7.909], [0.11, 7.644, 7.894], [5.345, 5.358, 8.822], [7.488, 8.318, 12.292], [3.329, 9.028, 8.221], [9.567, 7.525, 5.514], [6.842, 2.643, 7.29], [8.395, 3.606, 11.267], [0.157, 7.166, 13.211], [3.911, 9.812, 12.066], [8.949, 0.633, 13.033], [4.85, 1.458, 10.629], [10.268, 0.244, 16.003], [7.023, 6.653, 10.247], [1.688, 4.072, 11.97], [2.14, 4.311, 13.491], [1.68, 9.423, 14.575], [10.173, 3.949, 24.347], [4.747, 6.177, 15.962], [10.225, 5.532, 20.709], [10.171, 10.639, 22.822], [4.922, 9.521, 22.534], [7.173, 2.706, 20.206], [4.982, 6.191, 19.986], [4.921, 6.799, 22.335], [4.922, 4.269, 22.525], [6.669, 3.95, 24.344], [8.729, 1.841, 18.079], [8.421, 9.524, 22.529], [5.25, 2.241, 20.245], [6.671, 5.388, 22.815], [10.174, 6.755, 24.287], [10.169, 1.506, 24.298], [9.844, 2.725, 20.27], [1.42, 9.519, 22.53], [5.058, 4.19, 16.419], [3.102, 5.556, 20.658], [1.42, 8.047, 23.918], [7.422, 2.145, 16.016], [1.448, 1.612, 17.005], [8.422, 4.274, 22.533], [8.332, 4.751, 18.396], [-0.002, 3.216, 16.484], [4.222, 6.106, 18.104], [4.857, 9.69, 19.854], [4.929, 1.548, 22.338], [8.421, 6.801, 22.332], [3.168, 9.195, 24.349], [6.587, 10.649, 20.717], [1.243, 5.751, 18.333], [1.962, 2.804, 18.916], [3.057, 4.409, 18.069], [1.421, 2.8, 23.923], [8.562, 4.329, 20.241], [4.921, 8.048, 23.921], [2.73, 10.571, 16.754], [4.55, 3.879, 19.392], [10.173, 5.386, 22.815], [3.172, 6.752, 24.291], [1.426, 6.796, 22.333], [10.17, 9.196, 24.346], [3.171, 10.633, 22.82], [1.361, 4.195, 15.236], [6.67, 6.756, 24.29], [6.672, 9.197, 24.347], [8.422, 1.554, 22.338], [2.216, 9.235, 18.284], [1.423, 4.267, 22.529], [9.897, 4.496, 13.556], [3.172, 3.946, 24.346], [3.172, 5.385, 22.816], [8.42, 8.051, 23.917], [4.923, 2.802, 23.92], [3.174, 1.504, 24.29], [8.427, 1.008, 19.982], [1.417, 1.547, 22.34], [6.683, 5.354, 20.673], [6.08, 7.927, 19.556], [6.672, 10.639, 22.822], [8.353, 0.404, 16.728], [0.581, 8.031, 19.119], [2.677, 7.203, 13.039], [8.422, 2.801, 23.924], [3.099, 8.17, 19.954], [10.152, 0.24, 20.76], [6.676, 1.507, 24.298], [3.276, 0.414, 20.66], [6.276, 7.109, 16.743], [1.454, 6.676, 20.3], [8.604, 3.619, 16.852], [5.605, 4.789, 11.415], [4.848, 1.014, 15.178], [1.455, 1.684, 14.87], [1.085, 0.375, 18.644], [6.743, 9.679, 16.629], [8.351, 9.921, 18.534], [1.105, 1.607, 20.268], [5.662, 2.736, 15.281], [7.432, 8.075, 17.934], [2.633, 3.187, 16.532], [2.712, 5.614, 15.889], [9.247, 7.202, 17.544], [4.688, 9.742, 16.018], [3.801, 7.968, 15.369], [4.372, 7.992, 12.736], [7.936, 4.91, 15.525], [1.754, 7.461, 14.77], [4.298, 9.177, 17.988], [0.27, 6.025, 15.6], [9.091, 6.104, 14.45], [5.14, 0.968, 18.83], [1.358, 8.019, 16.861], [5.227, 6.018, 13.868]]}, "run_times": ["melt and quench of 2 cells with the learned potential PET-MAD, 64 runs (168 atoms): 2,034 to 7,077 s each on 4 vCPUs (AMD EPYC, Intel Xeon).", "r²SCAN relaxation, 127 runs (168 atoms): 129 to 1,223 s each on 16 vCPUs (AMD EPYC, Intel Xeon).", "HSE06 single point, 4 runs (168 atoms): 592 to 696 s each on 16 vCPUs (AMD EPYC, Intel Xeon)."]}